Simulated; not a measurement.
{"formula": "K2CuAuI6", "space_group": "I4/mmm", "property": "relaxed structure and formation energy", "method": {"name": "r²SCAN+rVV10", "program": "our DFT code"}, "notes": ["A learned potential took the relaxation's first steps, and DFT finished it. No distortion of lower symmetry was looked for, except any that an order of spins or orbitals brings, so the crystal may be unstable against one.", "The values with spin–orbit coupling rest on a further run, with no atom moved. All the others leave it out. In our tests on six compounds, our DFT code and VASP differed by 0.01 eV per atom on average in the coupling's effect on the formation energy.", "The hull is built from a list of measured and predicted phases of these elements, in the same method. Most of those were relaxed by a learned potential and then loosely by DFT, which in a few left the potential's cell as it was.", "In our tests the cohesive energies of 22 transition metals missed by 0.4 eV per atom on average, and a compound carries its elements' errors in proportion.", "A label such as I1 counts that element's sites, in the structure's order.", "The formation energy is relative to bcc K, fcc Cu, fcc Au and solid I₂.", "Our list of phases has no other structure of this formula, so none was compared.", "r²SCAN binds monovalent Cu in halides too weakly against divalent Cu and the metal, by 0.3 to 0.5 eV for each Cu atom in our tests against measurement. So it makes the real CuCl, CuBr and CuI unstable, and halides with less Cu too stable.", "r²SCAN+rVV10 puts Cu's and Ag's filled d levels too high, so such a compound's gap is typically 1 to 2 eV too narrow, and can close."], "caution": "Some of these results are doubtful; see the notes after them.", "structure": {"cell": {"a": 8.019, "c": 11.671}, "sites": [["K", "4d", 0, 0.5, 0.25], ["Cu", "2a", 0, 0, 0], ["Au", "2b", 0, 0, 0.5], ["I", "4e", 0, 0, 0.2132], ["I", "8h", 0.2635, 0.2635, 0]], "relaxed_in": "r²SCAN+rVV10", "before_relaxation": {"source": "a calculated one from the Alexandria database", "space_group": "I4/mmm", "cell": {"a": 8.228, "c": 12.019}, "sites": [["K", "4d", 0, 0.5, 0.25], ["Cu", "2a", 0, 0, 0], ["Au", "2b", 0, 0, 0.5], ["I", "4e", 0, 0, 0.2069], ["I", "8h", 0.2672, 0.2672, 0]]}}, "values": {"formation_energy_eV_per_atom": -0.704, "energy_above_hull_meV_per_atom": 52, "cohesive_energy_eV_per_atom": 2.56, "band_gap_eV": 0.51, "gap_is_direct": false, "least_direct_gap_eV": 0.55, "density_g_per_cm3": 4.87, "volume_Å3_per_atom": 37.52, "magnetic_order": "none", "formation_energy_with_spin_orbit_eV_per_atom": -0.692, "band_gap_with_spin_orbit_eV": 0.47, "least_direct_gap_with_spin_orbit_eV": 0.52, "dimensions_of_bonding": 3, "is_polar": false, "nearest_neighbours_Å": {"Cu–I": 2.49, "Au–I": 2.68, "K–I": 4.03}, "neighbours": {"K": "12 I (4 at 4.03 and 8 at 4.07 Å) [KI₁₂ cuboctahedron]", "Cu": "6 I (2 at 2.49 and 4 at 2.99 Å, the nearest two 180° apart) [CuI₆ octahedron, uneven bonds]", "Au": "6 I (4 at 2.68 and 2 at 3.35 Å) [AuI₄ square]", "I1": "1 Cu at 2.49 Å, 1 Au at 3.35 Å (Cu–I–Au 180°) and 4 K at 4.03 Å", "I2": "1 Au at 2.68 Å, 1 Cu at 2.99 Å (Au–I–Cu 180°) and 4 K at 4.07 Å"}, "lowest_mixture_of_other_formulas": [{"formula": "KAuI4", "space_group": "P2_1/c", "share_of_atoms": 0.4, "formation_energy_eV_per_atom": -0.615, "structure_is_from": "the Materials Project"}, {"formula": "Cu3I4", "space_group": "P-43m", "share_of_atoms": 0.233, "formation_energy_eV_per_atom": -0.217, "structure_is_from": "OQMD"}, {"formula": "KI", "space_group": "Fm-3m", "share_of_atoms": 0.2, "formation_energy_eV_per_atom": -1.693, "structure_is_from": "the Materials Project"}, {"formula": "KAuI3", "space_group": "P2_1/c", "share_of_atoms": 0.167, "formation_energy_eV_per_atom": -0.728, "structure_is_from": "the Materials Project"}], "energy_above_that_mixture_meV_per_atom": 52}, "notes_on_the_results": {"notes": ["With a gap as narrow as this crystal's, r²SCAN+rVV10 can put the wrong valley lowest, as it does in Ge.", "Through its 6 I, Cu shares corners with 6 Au. Through its 6 I, Au shares corners with 6 Cu. That count leaves out K.", "No moments survive from a start with parallel spins.", "The band gap is indirect, from a point near k = (0.38, 0, 0.02) to a point near k = (0.5, 0, 0.02). At their nearest, the two edges' k-points lie 0.09 Å⁻¹ apart. The least direct gap lies at a point near k = (0.45, 0, 0.05). Here k is in the reciprocal axes of the conventional cell.", "Spin–orbit coupling changes the gap by at most a third, and on average narrows the direct gaps by under a third of the least one, so the bands are taken not to be inverted by it."], "on_the_method": {"known_error": "On compounds with a large volume per atom in our tests, it missed measured formation enthalpies by 0.06 eV per atom and volumes by 1.7% on average. Its competing phases and elements may have used any of our builds. Put on one zero, their energies agreed within 0.13 meV per atom in nine of ten, but about one magnetic run in fifty ended in another state."}}, "run_times": {"relaxation_and_ground_state": ["The learned potential PET-MAD, first guess at the structure, which DFT may not use (10 atoms): 17 s on 4 vCPUs (AMD EPYC).", "Our DFT code, r²SCAN+rVV10 single point, 3 runs (10 atoms): from 6 s (3×3×3 k-mesh) to 24 s (128 k-points) on 4 vCPUs (Intel Xeon), summing to 47 s.", "Our DFT code, r²SCAN+rVV10 relaxation, 2 runs (10 atoms): 9 s (5×5×5 k-mesh, 2 steps) and 10 s (75 k-points, 6 steps) on 16 vCPUs (Intel Xeon).", "Our DFT code, r²SCAN+rVV10 single point with band energies, 3 runs (10 atoms, 75 k-points): from 7 s (bands at 33 k-points) to 13 s (bands at 60 k-points) on 16 vCPUs (Intel Xeon), summing to 28 s.", "Our DFT code, r²SCAN+rVV10+SOC single point with band energies, 2 runs (10 atoms, 3×3×3 k-mesh): 13 s (bands at 12 k-points) and 20 s (with a search for the band edges over many further k-points) on 16 vCPUs (Intel Xeon).", "Together these used 26 vCPU-minutes."]}}